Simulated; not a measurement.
{"formula": "NaLiNpO4", "space_group": "Imma", "property": "band gap", "method": {"name": "HSE06, without phonons or spin–orbit coupling", "program": "dft", "known_error": "We have no test on such magnets, and in our tests on four magnetic dioxides of actinides HSE06 missed the measured gap by 0.3 eV on average."}, "notes": ["Whether the gap is direct is judged in the zone of the magnetic cell, which is twice as large as the crystal's primitive cell and folds its bands.", "Spin–orbit coupling, which is left out, splits a partly filled f shell, and may change this gap markedly.", "The remaining notes are on the crystal's structure and ground state.", "A partly filled 5f shell has several states in r²SCAN, and a calculation can end in one that is up to 0.1 eV per atom above the lowest, with another gap and another ranking of the magnetic orders.", "The ground state's moments on neptunium are the spins alone, without the orbital moments that spin–orbit coupling brings. The real moments on neptunium, and their order, may be quite different, or they may vanish.", "r²SCAN puts the filled 5f levels of neptunium too high and the empty ones too low, so the real gap may be much wider than r²SCAN's, as it was by 1.5 to 2 eV in our tests of three dioxides.", "r²SCAN can choose the wrong magnetic order, or give one to a crystal that really has none."], "values": {"band_gap_eV": 3.59, "gap_type": "direct", "least_direct_gap_eV": 3.59, "band_gap_with_spin_orbit_eV": null}, "structure": {"cell": {"a": 6.745, "b": 6.984, "c": 7.936}, "sites": [["Na", "4e", 0, 0.25, 0.6111], ["Li", "4c", 0.25, 0.25, 0.25], ["Np", "4a", 0, 0, 0], ["O", "8h", 0, 0.0291, 0.2358], ["O", "8i", 0.1939, 0.25, 0.9975]], "relaxed_in": "r²SCAN", "starting_structure": "a calculated one from the Alexandria database"}, "ground_state": {"method": "r²SCAN", "program": "dft", "energy_above_hull_meV_per_atom": 43, "band_gap_eV": 1.55, "band_gap_with_spin_orbit_eV": 1.21, "magnetic_order": "antiferromagnetic"}, "notes_on_the_results": {"notes": ["HSE06 with spin–orbit coupling isn't set up here for magnets. The change that the coupling makes in r²SCAN would leave a gap of 3.25 eV, but what it does to this partly filled shell there needn't hold in HSE06."]}, "run_times": {"this_property": ["HSE06 single point with band energies, 2 runs (28 atoms, 3×3×3 k-mesh, bands at 7 k-points, spin-polarised): 10 to 17 min each on 16 vCPUs (Intel Xeon).", "PBEsol+U single point, 2 runs (28 atoms, 8 k-points, spin-polarised): 15 to 19 s each on 4 vCPUs (Intel Xeon).", "PBEsol+U search for the lowest filling of the orbitals (28 atoms, 8 k-points, spin-polarised, light settings): 23 s on 4 vCPUs (Intel Xeon).", "Together these used 7.2 vCPU-hours."]}}